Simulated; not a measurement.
{"formula": "CoFe2Se4", "space_group": "C2/m", "property": "relaxed structure and formation energy", "method": {"name": "r²SCAN", "program": "dft", "known_error": "On layered and molecular crystals in our tests, it missed measured formation enthalpies by 0.09 eV per atom on average, and without dispersion forces made volumes 4% too large."}, "notes": ["A learned potential took the relaxation's first steps, and DFT finished it. No distortion of lower symmetry was looked for, except any that an order of spins or orbitals brings, so the crystal may be unstable against one.", "The hull is built from a list of measured and predicted phases of these elements, in the same method. Most of those were relaxed by a learned potential and then loosely by DFT, which in a few left the potential's cell as it was.", "In our tests the cohesive energies of 22 transition metals missed by 0.4 eV per atom on average, and a compound carries its elements' errors in proportion.", "The states at the Fermi level are averaged over about 0.1 eV.", "A label such as Se1 counts that element's sites, in the structure's order.", "Without a U, r²SCAN can turn an insulating sulfide or selenide with moments into a metal, as r²SCAN did GaV₄S₈ in our tests, though most such metals had no gap in HSE06 either.", "r²SCAN can give a metal moments that are too large, or that the real one lacks, and can choose the wrong order."], "caution": "Some of these results are doubtful; see the notes after them.", "structure": {"cell": {"a": 14.814, "b": 3.374, "c": 7.091, "beta": 128.98}, "sites": [["Co", "2a", 0, 0, 0], ["Fe", "4i", 0.2282, 0, 0.3086], ["Se", "4i", 0.1222, 0, 0.4728], ["Se", "4i", 0.3797, 0, 0.0139]], "relaxed_in": "r²SCAN", "before_relaxation": {"source": "a calculated one from the Materials Project", "space_group": "C2/m", "cell": {"a": 12.195, "b": 3.474, "c": 6.088, "beta": 117.08}, "sites": [["Co", "2a", 0, 0, 0], ["Fe", "4i", 0.2588, 0, 0.3061], ["Se", "4i", 0.1069, 0, 0.4445], ["Se", "4i", 0.3643, 0, 0.0212]]}}, "values": {"formation_energy_eV_per_atom": -0.298, "energy_above_hull_meV_per_atom": 99, "cohesive_energy_eV_per_atom": 3.75, "band_gap_eV": 0.0, "states_at_fermi_level_per_eV_per_atom": 0.33, "unenhanced_sommerfeld_coefficient_mJ_per_K2_per_mol_of_atoms": 0.79, "density_g_per_cm3": 5.86, "volume_Å3_per_atom": 19.68, "magnetic_order": "antiferromagnetic", "kind_of_order_is_decided_in_this_method": false, "net_moment_μB_per_formula_unit": 0.0, "dimensions_of_bonding": 2, "is_polar": false, "nearest_neighbours_Å": {"Fe–Se": 2.42, "Co–Se": 2.5}, "neighbours": {"Co": "6 Se (4 at 2.50 and 2 at 2.62 Å) and 2 Fe at 2.63 Å [CoSe₆ octahedron, angles 83 to 97°]", "Fe": "5 Se (2 at 2.42, 2 at 2.46 and 1 at 2.47 Å), 1 Co at 2.63 Å and 2 Fe at 2.90 Å", "Se1": "3 Fe (2 at 2.42 and 1 at 2.47 Å) and 1 Co at 2.62 Å", "Se2": "2 Fe at 2.46 Å and 2 Co at 2.50 Å"}, "shortest_distances_of_other_pairs_Å": {"Co–Co": 3.37}, "lowest_mixture_of_other_formulas": [{"formula": "Fe4Se5", "space_group": "P4/n", "share_of_atoms": 0.643, "formation_energy_eV_per_atom": -0.429, "structure_is_from": "our own calculations"}, {"formula": "Co3Se4", "space_group": "Fd-3m", "share_of_atoms": 0.25, "formation_energy_eV_per_atom": -0.339, "structure_is_from": "the Materials Project"}, {"formula": "CoSe2", "space_group": "Pnnm", "share_of_atoms": 0.107, "formation_energy_eV_per_atom": -0.335, "structure_is_from": "the Materials Project"}], "energy_above_that_mixture_meV_per_atom": 99}, "notes_on_the_results": {"notes": ["The crystal's relaxation moved far from the starting structure.", "The strongest bonds, judged by their lengths, form layers, and the shortest contact between those is Se–Se at 3.87 Å.", "The formation energy is relative to ferromagnetic fcc Co (lower in r²SCAN than its usual form), ferromagnetic bcc Fe and trigonal Se.", "Another structure of this formula, one from the Materials Project in space group Cm, lies 8 meV per atom below the crystal. That structure has a formation energy of −0.306 eV per atom and 17.9 Å³ per atom, and is listed with 7 atoms in its primitive cell. On its own mesh of k-points, that structure's gap is zero in r²SCAN (a full calculation may find another magnetic order, and a gap that differs by about 1 eV).", "The magnetic order is undecided, since the lowest states are too close to rank with confidence.", "In its magnetic order, a distortion strains the crystal by up to 0.3% and shifts atoms by up to 0.03 Å, which is averaged out in the structure that is given. Before that averaging, Fe has 5 Se at 2.40 to 2.50 Å; Co has 6 Se (2 at 2.48, 2 at 2.52 and 2 at 2.62 Å)."]}, "run_times": {"relaxation_and_ground_state": ["r²SCAN single point, 2 runs (7 atoms): 15 s (384 k-points, light settings) and 6.1 min (96 k-points, spin-polarised) on 4 vCPUs (Intel Xeon).", "r²SCAN single point, 32 runs (spin-polarised, light settings): from 14 s (14 atoms, 196 k-points) to 2.5 min (7 atoms, 384 k-points) on 16 vCPUs, summing to 31 min.", "r²SCAN single point (14 atoms, 192 k-points, spin-polarised, light settings): 5.5 min on 32 vCPUs (Intel Xeon).", "r²SCAN relaxation, with its SCF unconverged (7 atoms, 384 k-points, spin-polarised, 11 steps): 4.7 min on 16 vCPUs (AMD EPYC).", "r²SCAN relaxation, 14 runs: from 21 s (7 atoms, 324 k-points, 7 steps) to 17 min (7 atoms, 384 k-points, spin-polarised, 23 steps) on 16 vCPUs, summing to 66 min.", "r²SCAN single point with band energies (14 atoms, 384 k-points, bands at 404 k-points, spin-polarised): 3.1 min on 16 vCPUs (AMD EPYC).", "Together these used 31 vCPU-hours."]}}